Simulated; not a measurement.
{"step": "O–H → H on another O, sought towards the channel's middle, in a cell of charge +1", "site": "one of the stack's own O atoms", "place": "2.8 Å into the amorphous In₃GaZn₂O₈ from interface 2, amorphous In₃GaZn₂O₈ over amorphous HfO₂", "stack": "amorphous HfO₂ on amorphous In₃GaZn₂O₈", "series": ["a proton's hop in amorphous In₃GaZn₂O₈, towards the channel's middle, in a stack of amorphous HfO₂ on amorphous In₃GaZn₂O₈, by its depth at interface 2, amorphous In₃GaZn₂O₈ over amorphous HfO₂"], "model": "The clean cell has 260 atoms and is 11.0 × 11.0 Å in the plane. It repeats 14 Å of amorphous In₃GaZn₂O₈ and 12 Å of amorphous HfO₂, with no vacuum. The periodic stack has 14 Å of amorphous In₃GaZn₂O₈ and 12 Å of amorphous HfO₂, with two abrupt interfaces and no hydrogen. Both glasses were melted and quenched together, with walls to keep their cations from mixing, on the learned potential NEP89, and then annealed on the learned potential PET-MAD, while a restraint kept the layers from polarising along the normal. This one was chosen from 8 that r²SCAN relaxed, by their energies, gaps, built-in fields and odd coordinations. It was quenched as InGaZnO₄, and In then replaced half of the Ga, evenly in depth and on the sites with more neighbours. r²SCAN aged it by keeping whichever of 812 local disturbances lowered it, and relaxed its atoms and its period at a fixed area. The glass rearranged on that replacement, with atoms moving by up to 2.3 Å, so a site may have other neighbours than in the InGaZnO₄ stack. The disorder of so small a cell leaves a built-in field of about 0.4 V/nm in the amorphous In₃GaZn₂O₈, in r²SCAN. It is one model of many possible local structures.", "method": "Plane-wave PAW DFT in our DFT code, with waves that fade out about a cutoff of 510 eV and end at 561, the one k-point (¼, ¼, ¼) and 0.01 eV of Gaussian smearing. A model of springs sketched routes for this step, with its possible partners and the sides from which they meet. A learned potential followed those, and proposed 3 routes. The meta-GGA r²SCAN took a single point at each one's top, and relaxed the ends of the lowest 2, with all atoms free in a fixed lattice. It ran a climbing-image nudged elastic band of five inner images on 1 of them. The screened hybrid HSE06 then relaxed that route's ends and band again. The values in the double range-separated hybrid HISS are single points on HSE06's structures. A charge's periodic images are removed by this study's own solution of Komsa and Pasquarello's model for layered dielectrics. A band edge is the bulk's in the same functional, lined up by the potential in its layer. Every functional's start, top and end were solved with a search for lower electronic states. This is one step at one site of one model, and another mechanism can be lower. The energies have no vibrations, tunnelling or temperature.", "known_errors": "Against 10 measured activation energies of H₂'s reaction with dangling bonds and of the H's loss, with zero-point terms, HSE06 was 0.35 eV off on average (16% of their size). That missed our marks, but beat predicting no change between like cases. The others' mean misses were: HISS 0.36 eV (17%), r²SCAN 0.39 eV (18%). At the Si and Ge of a channel, its barriers counted from H₂ in the gas were on average 0.33 eV too low (21%), and its energies to free an H atom 0.48 eV too high (18%). Some of the measured barriers count from H₂ dissolved in the oxide, which could move that first error by 0.1 eV (6%) either way. Those are all in Si, SiGe, SiC or SiO₂, and no other material's, passivant's or step's energy was checked. In 162 cases drawn at random, a wider search from another seed found a top over 0.1 eV lower in r²SCAN for 11, by up to 1.05 eV (65% of its barrier). In 124 cases, VASP's r²SCAN barrier on the same structures differed by 0.01 eV on average (0.9%).", "notes": ["In r²SCAN the program warned that an end may lie above its minimum, which would make the barrier from it too low.", "In r²SCAN the start lies under 0.03 eV below the top, and so is hardly a minimum.", "In r²SCAN another route's end, with the products placed otherwise, lies 0.33 eV under this one's, so the barrier from there is that much higher.", "The two paths differ in whether Zn49–O99 changes, so some of the functionals' spread may come from that."], "conventions": "The reaction energy is the end's less the start's. Each is this route's own local minimum, with the reactants or the products side by side, and their lowest form can lie well under it. Atoms keep their numbers in the clean stack, but for added ones and the site's own H, which follow those, and z runs across the layers. Each near atom is given in one periodic image, so a bond may cross the cell's edge. An IAO charge is an atom's charge in our DFT code's intrinsic atomic orbitals. This thin cell's gap is wider than the bulk's, so it can hold a carrier on atoms that it would leave in a thick layer.", "bonds_in_HSE06": {"broken": ["In40–O77", "O134–H261"], "formed": ["In40–O134", "O77–H261"]}, "barrier_eV": {"HSE06": 0.04, "HISS": 0.08, "r²SCAN": 0.01}, "reverse_barrier_eV": {"HSE06": 0.44, "HISS": 0.47, "r²SCAN": 0.44}, "reaction_energy_eV": {"HSE06": -0.4, "HISS": -0.4, "r²SCAN": -0.43}, "agreement_of_the_functionals": {"spread_of_the_barrier": "0.07 eV, where HSE06's barrier is 0.04 eV", "all_give_the_reaction_energy_one_sign": true}, "paths": {"HSE06": {"distance_along_it_angstrom": [0.0, 0.32, 0.59, 0.87, 1.13, 1.41, 1.65], "uncorrected_energy_eV": [0.0, 0.04, -0.14, -0.29, -0.36, -0.39, -0.4], "lengths_angstrom": {"In40–O77": [2.22, 2.3, 2.35, 2.42, 2.5, 2.57, 2.59], "In40–O134": [2.54, 2.42, 2.4, 2.31, 2.24, 2.19, 2.18], "O77–H261": [1.53, 1.28, 1.04, 0.99, 0.98, 0.97, 0.97], "O134–H261": [1.02, 1.15, 1.46, 1.66, 1.8, 1.94, 2.02]}}, "r²SCAN": {"distance_along_it_angstrom": [0.0, 0.22, 0.68, 1.03, 1.32, 1.65, 2.01], "uncorrected_energy_eV": [0.0, 0.0, 0.01, -0.21, -0.35, -0.41, -0.43], "lengths_angstrom": {"In40–O77": [2.21, 2.23, 2.31, 2.37, 2.45, 2.51, 2.56], "In40–O134": [2.48, 2.47, 2.4, 2.35, 2.27, 2.21, 2.17], "Zn49–O99": [2.88, 2.65, 2.22, 2.21, 2.2, 2.2, 2.22], "O77–H261": [1.54, 1.52, 1.31, 1.03, 0.99, 0.98, 0.97], "O134–H261": [1.03, 1.03, 1.14, 1.52, 1.72, 1.91, 2.07]}}}, "hydrogen's_vibrations_in_r²SCAN": {"moving_atoms_with_all_others_held": ["H261"], "harmonic_modes_per_cm": {"start": [1044, 1217, 2421], "top": [489, 1255, 1496], "end": [614, 981, 3502]}, "note": "The top's unstable mode needs atoms that are held here, so it isn't among these, and the top's zero-point term keeps a mode too many.", "zero_point_energy_to_add_eV": {"barrier": {"H": -0.089, "D": -0.063}, "reverse_barrier": {"H": -0.115, "D": -0.081}, "reaction_energy": {"H": 0.026, "D": 0.018}}}, "rates": {"about": "Estimates as (kT/h) exp(−barrier/kT), with any zero-point term above, and with no entropy or tunnelling. They are for atoms that already lie as at that end, so the supply of a reactant isn't in them. A barrier under 0.15 eV has none, nor has a path with no top between its ends, or an end that is held or that lies over a dip. The isotope ratio is from the harmonic partition functions of the modes above. An error of 0.1 eV is a factor of 18 at 125 °C, and of 6 at 400 °C.", "reverse at 125 °C": {"log10_per_second": {"HSE06": 8.8, "HISS": 8.4, "r²SCAN": 8.8}, "spread_in_decades": 0.4, "rate_over_that_with_D_for_every_moving_H": 2.6}, "reverse at 400 °C": {"log10_per_second": {"HSE06": 10.7, "HISS": 10.5, "r²SCAN": 10.7}, "spread_in_decades": 0.2, "rate_over_that_with_D_for_every_moving_H": 1.7}}, "electrons_in_HSE06": {"gap of amorphous In₃GaZn₂O₈, eV": 2.26, "start": {"iao_charges": {"H261": 0.36, "O77": -0.83, "O134": -0.86}}, "top": {"iao_charges": {"H261": 0.35, "O77": -0.81, "O134": -0.89}}, "end": {"iao_charges": {"H261": 0.38, "O77": -0.75, "O134": -0.93}}}, "ends_in_HSE06": {"start": [{"atom": "H261", "bonds_angstrom": {"O134": 1.02}}, {"atom": "O77", "bonds_angstrom": {"In1": 2.041, "In24": 2.179, "In40": 2.224}, "bond_angles_degrees": [109.6, 121.2, 122.8]}, {"atom": "O134", "bonds_angstrom": {"H261": 1.02, "Zn44": 2.113, "In35": 2.142, "In38": 2.33}, "bond_angles_degrees": [93.9, 94.3, 97.3, 102.4, 107.3, 151.0]}], "end": [{"atom": "H261", "bonds_angstrom": {"O77": 0.969}}, {"atom": "O77", "bonds_angstrom": {"H261": 0.969, "In1": 2.075, "In24": 2.221}, "bond_angles_degrees": [102.0, 109.0, 134.7]}, {"atom": "O134", "bonds_angstrom": {"Zn44": 2.108, "In35": 2.152, "In40": 2.179, "In38": 2.201}, "bond_angles_degrees": [91.8, 94.5, 94.6, 106.3, 116.0, 146.7]}]}, "near_atoms_in_HSE06_angstrom": {"start": {"H261": [-0.14, -0.01, -0.14], "O134": [-0.82, -0.31, -0.83], "O77": [0.72, 0.01, 1.12], "In40": [-0.64, -1.75, 1.26], "Zn44": [0.63, -0.68, -2.33], "In1": [0.21, 1.86, 1.81], "In35": [-1.55, 1.55, -1.62], "O103": [-0.63, 2.63, 0.02], "O230": [1.07, 1.65, -2.09], "O206": [1.53, -2.46, 0.81], "In24": [2.79, -0.67, 1.13], "O231": [2.53, -0.68, -1.94], "In38": [-2.74, -1.49, -1.42], "O228": [-1.71, -2.98, -0.19], "O110": [0.72, -2.7, -2.13], "O122": [-1.67, 1.6, 2.79], "O186": [-0.31, 0.31, -3.71], "O68": [-0.01, -2.63, 2.95], "In32": [3.23, 1.37, -1.73], "O62": [-2.86, 0.27, -2.76], "O93": [3.83, 1.04, 0.38], "O98": [-1.98, -2.17, -3.17], "O253": [3.42, -0.17, 3.03]}, "top, those over 0.1 Å from the start": {"H261": [0.0, 0.0, 0.0]}, "end, those over 0.1 Å from the start": {"H261": [0.74, 0.31, 0.14], "O134": [-0.91, -0.47, -0.71], "O77": [1.03, 0.26, 1.07], "In40": [-0.7, -1.68, 1.09], "Zn44": [0.57, -0.74, -2.18], "In1": [0.22, 1.99, 1.86], "In35": [-1.5, 1.43, -1.54], "O230": [1.05, 1.58, -2.01], "O206": [1.58, -2.32, 0.78], "In24": [3.02, -0.72, 1.16], "O228": [-1.74, -3.09, -0.19], "O186": [-0.3, 0.22, -3.65], "O68": [-0.01, -2.46, 2.84], "O93": [3.93, 1.02, 0.38]}}, "run_times": ["r²SCAN relaxation in our DFT code (260 atoms): 135 s on 16 vCPUs (AMD EPYC).", "r²SCAN single point with a search for lower states in our DFT code, 4 runs (260 to 261 atoms): 209 to 271 s each on 32 vCPUs (AMD EPYC, Intel Xeon).", "sketches of the reaction's routes from a model of springs: 5 s on 2 vCPUs (AMD EPYC).", "searches for saddles and their ends with a learned potential, and not DFT (261 atoms): 8 s on one shared H100.", "r²SCAN single point in our DFT code, 3 runs (261 atoms): 79 to 98 s each on 16 vCPUs (AMD EPYC).", "r²SCAN relaxation of a reaction's end in our DFT code, 4 runs (261 atoms): 153 to 219 s each on 16 vCPUs (AMD EPYC).", "r²SCAN elastic band in our DFT code (261 atoms): 708 s on 32 vCPUs (AMD EPYC).", "HSE06 relaxation in our DFT code (260 atoms): 35 s on one H200.", "HSE06 single point with a search for lower states in our DFT code (260 atoms): 1,199 s on 32 vCPUs (AMD EPYC).", "HSE06 relaxation of a reaction's end in our DFT code (261 atoms): 26 s on one H100.", "HSE06 relaxation of a reaction's end in our DFT code (261 atoms): 438 s on 32 vCPUs (AMD EPYC).", "HSE06 elastic band in our DFT code (261 atoms): 127 s on one H100.", "HSE06 single point with a search for lower states in our DFT code, 3 runs (261 atoms): 60 to 65 s each on one H200.", "HISS single point with a search for lower states in our DFT code, 3 runs (261 atoms): 79 to 89 s each on one H200.", "HISS single point with a search for lower states in our DFT code (260 atoms): 1,479 s on 32 vCPUs (AMD EPYC).", "r²SCAN displacements of hydrogen in our DFT code, 3 runs (261 atoms): 317 to 425 s each on 16 vCPUs (AMD EPYC, Intel Xeon)."]}